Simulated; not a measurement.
{"formula": "ZnGeN2", "space_group": "Pna2_1", "property": "relaxed structure and ground state", "method": {"name": "B3LYP", "program": "dft", "in_general": "The crystal is relaxed with density functional theory in a plane-wave PAW code, using B3LYP, a hybrid functional that was fitted to molecules, with a fifth of exact exchange, with spin. DFT starts from a learned potential's guess (PET-MAD or PET-OMat) where that lies near the starting structure, and from the starting structure too where the guess goes far. A few collinear magnetic orders are tried wherever a moment survives, and the relaxation keeps the starting symmetry unless such an order lowers it. All this is at 0 K, for perfectly ordered crystals, without zero-point energy, spin–orbit coupling, a Hubbard U or long-range dispersion forces. Here r²SCAN relaxes each crystal first and searches its magnetic orders. B3LYP then relaxes it again on a coarser k-mesh, and its energy is corrected to the usual mesh by the change that r²SCAN shows between the two. In HSE06, where we tested it, that leaves an error of about 2 meV per atom in an insulator, and up to 20 in a metal. Where both functionals give a crystal no moments and a gap of over 0.15 eV, and r²SCAN shows that the coarser mesh displaces its structure, that is corrected in the same way."}, "structure": {"cell": {"a": 5.506, "b": 6.494, "c": 5.239}, "sites": [["Zn", "4a", 0.0844, 0.1247, 0], ["Ge", "4a", 0.0761, 0.6256, 0.0011], ["N", "4a", 0.065, 0.6088, 0.3588], ["N", "4a", 0.0994, 0.1415, 0.3949]], "relaxed_in": "B3LYP", "starting_structure": "a measured one from the Crystallography Open Database", "before_relaxation": {"space_group": "Pna2_1", "cell": {"a": 5.454, "b": 6.441, "c": 5.194}, "sites": [["Zn", "4a", 0.083, 0.12, 0], ["Ge", "4a", 0.083, 0.625, 0], ["N", "4a", 0.07, 0.615, 0.365], ["N", "4a", 0.095, 0.14, 0.385]]}}, "values": {"volume_Å3_per_atom": 11.71, "density_g_per_cm3": 5.89, "formation_energy_eV_per_atom": -0.177, "band_gap_eV": 3.44, "least_direct_gap_eV": 3.44, "magnetic_order": "none"}, "measured": ["Measured at an unlisted temperature: a = 5.454 Å, b = 6.441 Å and c = 5.194 Å (Wintenberger et al., Materials Research Bulletin 8, 1049, 1973; COD 1528213). The relaxed volume is 2.7% larger. In the measured cell, the relaxed fractional coordinates put every atom within 0.07 Å of its measured place."], "notes_on_the_results": {"notes": ["Relaxed ZnGeN₂: space group Pna2_1, 16 atoms in the primitive cell, 11.71 Å³ per atom, 5.89 g/cm³", "Neighbours: Zn has 4 N (1 at 2.05, 2 at 2.07 and 1 at 2.08 Å) [ZnN₄ tetrahedron, angles 107 to 114°]. Ge has 4 N (1 at 1.86, 1 at 1.87 and 2 at 1.88 Å) [GeN₄ tetrahedron]. N1 has 2 Ge at 1.86 and 1.88 Å and 2 Zn at 2.05 and 2.07 Å. N2 has 2 Ge at 1.87 and 1.88 Å (117° apart) and 2 Zn at 2.07 and 2.08 Å. The shortest Zn–Ge distance is 3.16 Å, Ge–Ge 3.19 Å and Zn–Zn 3.20 Å.", "Formation energy: −0.177 eV per atom, from hcp Zn (space group P6_3/mmc), Ge (space group Fd-3m) and N₂ molecules.", "Magnetism: no moments.", "r²SCAN had relaxed the crystal to 11.35 Å³ per atom.", "Band gap (B3LYP): 3.44 eV, direct, at Γ. On this structure r²SCAN's gap is 2.13 eV, and direct."]}, "run_times": {"this_calculation": ["r²SCAN single point, 4 runs (16 atoms): from 7 s (36 k-points) to 20 s (200 k-points) on 4 vCPUs, summing to 57 s.", "r²SCAN relaxation (16 atoms, 54 k-points, 4 steps): 25 s on 4 vCPUs (Intel Xeon Platinum 8488C).", "B3LYP relaxation (16 atoms, 36 k-points, 5 steps): 75 s on 16 vCPUs (Intel Xeon).", "r²SCAN single point with band energies (16 atoms, 48 k-points, bands at 93 k-points): 13 s on 16 vCPUs (AMD EPYC).", "r²SCAN single point with band energies (16 atoms, 48 k-points, bands at 4 k-points): 7 s on 4 vCPUs (AMD EPYC).", "B3LYP single point (16 atoms, 54 k-points): 19 s on 16 vCPUs (AMD EPYC).", "Together these used 34 vCPU-minutes."]}}